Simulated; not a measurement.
{"formula": "IrAs3", "space_group": "Im-3", "property": "large polarons", "method": {"name": "r²SCAN, by Fröhlich's model and Feynman's solution of it, from the band masses, the Born charges and the vibrations at Γ", "program": "dft", "known_error": "In our tests on six simple semiconductors and halides, the electrons' coupling lay within 20% of the value that follows from measurements in five (listed by Devreese, arXiv:cond-mat/0004497) and was half of it in CuCl (whose measured phonon we took from memory), and holes, edges of d or f bands and compounds of Pb, Bi or Po weren't tested."}, "notes": ["Spin–orbit coupling is left out. Where an edge is made of the levels of Ir or As, other than s levels, it can change that carrier's mass severalfold, and the other values change with the mass.", "Masses are in electron masses, at the polar phonons' energy from each band edge, and α is the Fröhlich coupling. The model leaves out short-range forces, which can trap a carrier whatever its α."], "caution": "Some of these results are doubtful; see the notes after them.", "structure": {"cell": {"a": 8.514}, "sites": [["Ir", "8c", 0.25, 0.25, 0.25], ["As", "24g", 0, 0.1451, 0.3479]], "relaxed_in": "r²SCAN", "starting_structure": "a measured one from the Crystallography Open Database"}, "values": {"electron_frohlich_coupling": null, "electron_polaron_binding_meV": null, "electron_polaron_mass_m_e": null, "hole_frohlich_coupling": 0.062, "hole_polaron_binding_meV": 1.7, "hole_polaron_mass_m_e": 0.054, "mean_longitudinal_polar_phonon_meV": 27}, "ground_state": {"method": "r²SCAN", "program": "dft", "energy_above_hull_meV_per_atom": 0, "magnetic_order": "none"}, "notes_on_the_results": {"notes": ["ε∞ is 16.80 and ε₀ is 21.0, and 1/ε∞ − 1/ε₀, as a mean over directions, is 0.0119. The longitudinal polar modes that screen most lie between 26 and 31 meV.", "Electrons, at Γ: the conductivity mass is 0.18, and α uses ⟨√m⟩² = 0.21, over 3 bands. Summed over the polar modes, α is 0.12, and with a mean phonon of 27 meV the length √(ħ/2mω) is 26.0 Å. The polaron is bound by 3.3 meV, and its mass is 0.19. With the band's anisotropy, the coupling is taken to add to the polaron's mass as α = 0.14 would in a round band. By direction and band, the masses run from about 0.040 to 0.83 or more, so one mass stands for them only roughly. None of these numbers for the electrons counts as a value, since in r²SCAN another valley at P, or a flat stretch of the band, lies within 0.05 eV of their edge, and the model leaves that out.", "Holes, at Γ: the conductivity mass is 0.054, and α uses ⟨√m⟩² = 0.054. Summed over the polar modes, α is 0.06, and with a mean phonon of 27 meV the length √(ħ/2mω) is 51.3 Å. The polaron is bound by 1.7 meV, and its mass is 0.054.", "With so narrow a calculated gap, ε∞ and a light band's mass can be far off, and the polarons' values with them.", "The remaining notes are on the crystal's structure and ground state.", "In r²SCAN, a gap as narrow as this crystal's is often half the real one, or less."]}, "run_times": {"this_property": ["r²SCAN DFPT Γ-point phonons, permittivity and Born charges with their ground state (16 atoms, 5×5×5 k-mesh, 9×9×9 k-mesh for the density and further k-points of its own for the field's response): 2.4 min on 16 vCPUs (AMD EPYC).", "r²SCAN single point with band energies (16 atoms, 5×5×5 k-mesh, bands at 56 k-points): 11 s on 16 vCPUs (AMD EPYC).", "r²SCAN single point with band energies, 3 runs (16 atoms, 5×5×5 k-mesh, bands at 2 k-points): 13 to 15 s each on 4 vCPUs (AMD EPYC), summing to 42 s.", "Together these used 44 vCPU-minutes."]}}